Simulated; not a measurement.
{"material": "amorphous Zn₃₆In₂₄Sn₂₂Mg₁₈ oxide", "nominal_atomic_percent": {"In": 10.26, "Mg": 7.69, "O": 57.26, "Sn": 9.4, "Zn": 15.38}, "how_its_cells_were_made": "The learned potential PET-MAD-S 1.6 cooled 6 melts of about 98 atoms (starting temperature 3200 to 3900 K) at 70 to 230 K/ps, with its pressure corrected to DFT's, to 45% of their starting temperature, and then to 300 K in a few ps. VASP, in r²SCAN+rVV10 without spin, then relaxed each glass's atoms and volume at 0 K. Springs kept the hot anions from pairing. So fast a quench leaves more disorder than a real glass has, and the composition may really crystallise or unmix.", "cell": "Number 5 of 6. One cell's values scatter about the glass's.", "atoms_in_the_cell": {"In": 10, "Mg": 8, "O": 56, "Sn": 9, "Zn": 15}, "structure": {"method": "A learned potential's quench, last relaxed in r²SCAN+rVV10 by our DFT code.", "cubic_cell_side_angstrom": 10.819, "positions_angstrom": {"In": [[6.91, 6.78, 0.28], [8.81, 8.34, 3.35], [1.0, 9.99, 8.95], [0.44, 6.01, 3.92], [4.07, 1.25, 8.01], [8.78, 4.68, 9.56], [7.58, 10.11, 6.22], [5.77, 8.42, 3.08], [7.07, 0.68, 1.66], [1.75, 1.43, 2.76]], "Mg": [[3.49, 9.12, 7.69], [9.83, 0.59, 3.3], [0.96, 8.64, 1.28], [9.9, 2.34, 5.42], [3.74, 4.21, 7.9], [0.19, 8.27, 6.17], [6.8, 1.83, 9.72], [2.24, 3.49, 5.22]], "O": [[8.05, 3.2, 5.52], [2.49, 5.28, 3.66], [6.92, 5.91, 9.24], [1.05, 4.92, 8.09], [3.04, 3.96, 1.28], [8.01, 2.91, 8.71], [2.26, 2.31, 6.96], [10.79, 4.83, 2.16], [3.46, 1.3, 1.43], [5.69, 0.47, 9.05], [8.62, 10.39, 7.97], [4.18, 5.84, 8.77], [4.12, 9.71, 3.5], [5.94, 2.41, 0.58], [7.34, 7.34, 2.22], [5.36, 3.07, 7.77], [3.33, 1.98, 4.18], [8.8, 10.14, 2.2], [4.81, 6.46, 0.78], [6.06, 0.74, 5.99], [1.56, 7.29, 5.23], [4.91, 8.31, 9.16], [10.74, 3.57, 10.25], [8.79, 5.14, 7.42], [2.9, 8.47, 0.72], [8.12, 2.39, 2.66], [1.66, 10.23, 2.22], [2.12, 7.94, 8.71], [1.75, 6.19, 10.72], [10.72, 1.79, 1.9], [7.67, 8.64, 10.3], [0.25, 4.16, 4.99], [9.6, 7.26, 5.0], [0.72, 9.97, 6.89], [7.27, 8.12, 7.24], [9.78, 6.4, 10.18], [4.35, 7.74, 6.52], [5.85, 1.11, 3.33], [2.97, 10.57, 9.01], [8.32, 0.87, 10.75], [10.23, 7.61, 7.81], [3.4, 4.77, 6.1], [6.38, 5.62, 6.39], [7.16, 9.03, 4.47], [10.37, 2.62, 7.28], [3.01, 2.92, 9.33], [10.56, 7.53, 2.4], [10.77, 9.12, 10.5], [0.23, 1.11, 9.35], [8.83, 0.59, 4.99], [4.53, 6.87, 3.64], [5.44, 4.18, 2.85], [8.11, 4.95, 0.81], [3.45, 10.69, 6.33], [0.57, 1.32, 4.49], [5.61, 9.85, 1.2]], "Sn": [[1.09, 2.84, 8.62], [3.99, 5.41, 2.32], [3.59, 10.12, 1.54], [3.49, 7.14, 10.13], [3.38, 6.51, 5.27], [4.55, 0.38, 4.78], [0.6, 6.64, 9.07], [5.71, 6.88, 7.85], [7.08, 3.86, 7.08]], "Zn": [[4.04, 2.71, 0.1], [1.26, 4.44, 0.67], [9.07, 9.81, 0.23], [9.73, 6.18, 1.24], [9.66, 3.4, 2.38], [8.69, 8.49, 8.63], [8.24, 6.67, 6.28], [7.27, 1.79, 4.55], [10.46, 4.63, 6.71], [9.31, 1.27, 8.17], [1.53, 0.63, 6.07], [4.6, 2.49, 2.69], [6.92, 3.76, 1.71], [6.05, 9.7, 9.93], [10.09, 1.73, 0.1]]}}, "density": {"method": "The volume that VASP's r²SCAN+rVV10 gave after the learned potential's quench.", "known_error": "It was 4% from the measured density (root mean square) in 45 oxide glasses and dense films.", "g_per_cm3": 5.62}, "thermal_conductivity": {"method": "Calculated by the harmonic theory of Allen and Feldman, in r²SCAN+rVV10 without spin, by our plane-wave PAW DFT code. That relaxed the cell's atoms again at its volume, to 0.003 eV/Å, and found its force constants by perturbation theory, at 500 eV and Γ. They were interpolated to 4×4×4 wavevectors, with the long-ranged forces of the Born charges. A mode's diffusivity sums its couplings to the others by the heat flux, and we gave that sum's delta function a Gaussian's standard deviation of 1.1 meV, which is four spacings of the lower half of the modes. The modes have Bose–Einstein statistics, and the structure is frozen at every temperature. Anharmonicity, the long free paths of sound waves, any electrons' heat and a film's interfaces are left out.", "known_error": "It usually reads low, and it failed its check on films. For about 55 bulk oxide glasses at room temperature, it gave a median 0.8 of the measured value, and 0.65 to 1.1 for eight in ten. About a quarter of those were measured as diffusivities, which we multiplied by our own heat capacities. For 19 oxide and nitride films the median was 0.8 too, but that range was 0.5 to 1.6, and it predicted the changes between one laboratory's films no better than assuming none. In–Zn and In–Ga–Zn oxides read 0.45 to 0.75, and no oxide of Hf or Zr could be checked. Other temperatures are nearly unchecked, and the cold values can be much lower still, as Si₃N₄'s was at 100 K.", "at_300_k_w_per_m_k": 0.772, "along_x_y_and_z_at_300_k_w_per_m_k": [0.865, 0.705, 0.745], "by_temperature_w_per_m_k": {"100 K": 0.438, "150 K": 0.571, "200 K": 0.663, "250 K": 0.727, "300 K": 0.772, "400 K": 0.826, "500 K": 0.855, "600 K": 0.872}}, "dielectric_response": {"method": "Perturbation theory in r²SCAN+rVV10 by our DFT code, on a shifted 2×2×2 mesh, with the ions' part from the harmonic modes at Γ. One soft mode can dominate that part in a cell.", "known_error": "These weren't themselves checked against measurements. In 356 oxide cells both constants were a median 2% above those of a method in VASP, whose static constant erred by about 25% against measured oxides. That one was 1.6 to 1.8 times too high for five of nine films with much La or Zr, and only 0.4 to 0.6 of the four highest measured constants, those of Nb₂O₅, SrTa₂O₆, LaLuO₃ and a bismuth borate.", "electronic_dielectric_constant": 3.99, "static_dielectric_constant": 13.2, "mean_born_charges_e": {"In": 3.16, "Mg": 2.06, "O": -2.02, "Sn": 3.8, "Zn": 2.06}}, "notes_on_the_results": {"remarks": ["1 of the 6 melts showed Bragg peaks at first, and ended amorphous only when cooled again, faster."]}, "run_times": ["r²SCAN+rVV10 relaxation, perturbation theory with a field and Allen–Feldman sums in our DFT code (98 atoms): 1,101 s on 16 vCPUs (AMD EPYC)."]}